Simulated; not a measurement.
{"formula": "Fe2Mo3O8", "space_group": "Cmc2_1", "property": "altermagnetism and spin splitting", "method": {"name": "r²SCAN+U (U = 2.5 eV on Fe and 2.7 eV on Mo)", "program": "dft", "known_error": "Its classing of a given order agreed with a second analysis for all 137 antiferromagnets in our tests, and r²SCAN overstated the largest splitting by 40% in the one metal that we set against photoemission (Yang et al., arXiv:2405.12575)."}, "notes": ["These values belong to the calculated collinear order, which may well not be the real one, and another order would have others.", "A mean splitting is over a k-mesh with points where symmetry allows no splitting, which in our tests made it typically 5% too low, and can hide most of a small one.", "The remaining notes are on the crystal's structure and ground state.", "In our tests on oxides, the gap in r²SCAN with a U missed measured ones by 0.5 eV on average, and was about as often too wide as too narrow.", "r²SCAN+U can choose the wrong magnetic order, or give one to a crystal that really has none.", "With a U, an order of the d orbitals can distort a crystal far more than it really does.", "A U works against bonds between atoms of Mo or W, and favours moments in their place: in our tests with r²SCAN, it removed the pairs of MoO₂'s measured structure, and took the real La₂Mo₂O₇ from 9 to 67 meV per atom above the hull. This crystal has such bonds, so its energy above the hull is probably too high."], "caution": "The crystal's structure or ground state is in some doubt; see the notes after the results.", "structure": {"cell": {"a": 5.778, "b": 10.014, "c": 10.13}, "sites": [["Fe", "4a", 0, 0.1684, 0], ["Fe", "4a", 0, 0.1685, 0.4403], ["Mo", "4a", 0, 0.3548, 0.7371], ["Mo", "8b", 0.2182, 0.4275, 0.2373], ["O", "4a", 0, 0.0152, 0.8528], ["O", "4a", 0, 0.1654, 0.6345], ["O", "4a", 0, 0.3333, 0.1218], ["O", "4a", 0, 0.4996, 0.3775], ["O", "8b", 0.2342, 0.2449, 0.8471], ["O", "8b", 0.2496, 0.0826, 0.1229]], "relaxed_in": "r²SCAN+U (U = 2.5 eV on Fe and 2.7 eV on Mo)", "starting_structure": "a measured one from the Crystallography Open Database"}, "values": {"is_altermagnet": true, "largest_spin_moment_within_a_sphere_μB": 3.45, "wave_type": "d", "mean_splitting_in_the_top_1_eV_of_filled_states_eV": 0.004, "mean_splitting_in_the_bottom_1_eV_of_empty_states_eV": 0.004, "largest_splitting_in_those_filled_states_eV": 0.028, "is_clearly_below_other_sorts_of_order": false, "best_other_order_less_best_altermagnet_meV_per_magnetic_atom": 0.3}, "measured": ["Measured on Fe2Mo3O8 (P63mc): ordered moment 4.6 μB (for Fe, 4.2 K, neutron powder diffraction)."], "ground_state": {"method": "r²SCAN+U", "program": "dft", "energy_above_hull_meV_per_atom": 94, "magnetic_order": "antiferromagnetic"}, "notes_on_the_results": {"notes": ["In the calculated order, spins are opposed in all of the Fe1–Fe2 pairs at 3.37 Å and in all at 3.43 Å. An element's sites are numbered as they come in the structure. The real crystal's pattern can be another.", "It is an altermagnet, of d-wave type. No translation or inversion takes one spin's atoms to the other's, but a twofold screw rotation does. So the two spins' bands are split, with a sign that changes across two surfaces through Γ. Of the orders that were searched, the best that isn't an altermagnet lies 0.6 meV per Fe higher. An order that alternates from cell to cell is no altermagnet. For each of the 5 distinct ways to double the cell, the one that is most like this order was also run, with no atom moved from this order's own relaxed structure. The lowest of those, which alternates across the (001) planes, lies within 0.5 meV per Fe of it, which is too close to rank. The energy that is given for the best other order counts the lowest of the doubled cells too.", "The splittings leave out spin–orbit coupling, and are between each band and the same band of the other spin at its k-point. The largest splitting found in the top 1 eV of the filled states is 0.028 eV, between −0.98 and −0.95 eV from the valence top, at a point near k = (0, 0.33, 0.33). Bands are paired in order of energy, which understates a splitting where they cross. Here k is in the reciprocal axes of the conventional cell.", "Its class and wave type belong to the distorted crystal, and can be others in space group P6_3mc, with which the relaxation began.", "The remaining notes are on the crystal's structure and ground state.", "The crystal's structure is within 0.1 Å of space group P6_3mc.", "The crystal's relaxation began in space group P6_3mc with 26 atoms in the primitive cell, and didn't keep that symmetry.", "Started from a learned potential's guess instead, DFT relaxes the crystal into another form, with space group Cmc2_1 and 12.08 Å³ per atom, which is 5 meV per atom lower, and which the energy above the hull doesn't count."]}, "run_times": {"this_property": ["r²SCAN+U single point, 6 runs (spin-polarised): from 35 s (26 atoms, 96 k-points) to 2.1 min (52 atoms, 48 k-points) on 16 vCPUs (AMD EPYC), summing to 10 min."]}}